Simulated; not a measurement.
{"formula": "KBe2F5", "space_group": "C2", "property": "orbital make-up of the electronic states", "method": {"name": "r²SCAN, with Löwdin's projections of the states", "program": "our DFT code", "known_error": "In our tests on 61 crystals, our DFT code and VASP agreed within 0.05 eV on a centre and 1 point on a share nine times in ten, but another choice of orbitals often changes a share by 10 to 60% of itself, and typically moves a centre by 0.1 eV, or by 0.3 for an early metal's d and 0.7 for a metal's p."}, "notes": ["Our DFT code projects the states on free atoms' orbitals, made orthogonal by Löwdin's method, and our own script averages over energy, so counts and shares are approximate.", "A shell's centre is the mean energy of the middle 80% of its filled states, over all its element's atoms, and its marks are the means around their 10% and 90% points. Its count includes its share of the bonds, so a formally empty shell has one too.", "What a shell has below the lowest energy that is counted, as in the 2s bands of N, O and F, is left out, so its count can be short.", "Energies are from the valence-band top, and states are counted down to −12 eV, or −17 for K 3p. A shell may have gaps between its marks, so its centre is a mean and needn't be a level. Weight in a distant band can pull a mark far out, and the centre too.", "The shares of the highest filled and the lowest empty state are means over any states that are degenerate with them. Those within 0.3 eV can differ, since a flatter band nearby can outweigh that state.", "The remaining notes are on the crystal's structure and ground state.", "The gap of a halide in r²SCAN is typically 25 to 35% too narrow, by our tests."], "caution": "Some of these results are doubtful; see the notes after them.", "structure": {"cell": {"a": 8.025, "b": 4.394, "c": 5.893, "beta": 95.03}, "sites": [["K", "2a", 0, 0, 0], ["Be", "4c", 0.1655, 0.5732, 0.5943], ["F", "2b", 0, 0.7405, 0.5], ["F", "4c", 0.1612, 0.4733, 0.8347], ["F", "4c", 0.1891, 0.3076, 0.4234]], "relaxed_in": "r²SCAN", "starting_structure": "a calculated one from the Alexandria database"}, "values": {"filled_shells": {"K 3p": {"electrons_per_atom": 6.0, "centre_eV": -8.89, "lower_mark_eV": -9.0, "upper_mark_eV": -8.8}, "F 2p": {"electrons_per_atom": 5.6, "centre_eV": -1.74, "lower_mark_eV": -4.3, "upper_mark_eV": -0.2}}, "shares_within_0.3_eV_of_the_valence_band_top_percent": {"F 2p": 98, "the rest": 2}, "shares_within_0.3_eV_of_the_conduction_band_bottom_percent": {"F 2p": 1, "the rest": 99}, "shares_of_the_highest_filled_state_percent": {"F 2p": 99, "the rest": 1}, "shares_of_the_lowest_empty_state_percent": {"the rest": 100}}, "ground_state": {"method": "r²SCAN", "program": "our DFT code", "energy_above_hull_meV_per_atom": 0, "magnetic_order": "none"}, "notes_on_the_results": {"notes": ["The highest energy at which K 3p holds most of the states is −8.80 eV, and the next band begins 3.85 eV above that.", "The rest of the states lies in shells that aren't named, such as most elements' outer s, or in no orbital, as between the atoms. At the conduction-band bottom it is so large that the named shells are a poor description. Most metals' empty p shells aren't projected on, so their neighbours' counts and shares take in part of that weight."]}, "run_times": {"this_property": ["Our DFT code, r²SCAN single point with density of states (8 atoms, 245 k-points, 2,250-point k-mesh for the density of states): 26 s on 16 vCPUs (Intel Xeon)."]}}